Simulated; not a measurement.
{"formula": "IO2F", "space_group": "P2_12_12_1", "property": "band gap", "method": {"name": "HSE06, without phonons or spin–orbit coupling, but for the values that name the coupling", "program": "dft"}, "notes": ["HSE06's band edges were sought on its k-mesh, at points where the ground state's bands lie at or near their edges, and where its own levels pointed to a narrower gap. So a place that symmetry doesn't fix is usually taken from those bands, and is only rough.", "The change that spin–orbit coupling makes to the gap is from HSE06 made self-consistent with it.", "Coordinates of k are in the reciprocal axes of the conventional cell."], "structure": {"cell": {"a": 5.341, "b": 5.613, "c": 7.572}, "sites": [["I", "4a", 0.2092, 0.1071, 0.1677], ["O", "4a", 0.0696, 0.4479, 0.2567], ["O", "4a", 0.1031, 0.1682, 0.9488], ["F", "4a", 0.1313, 0.1793, 0.5808]], "relaxed_in": "r²SCAN+rVV10", "starting_structure": "a measured one from the Crystallography Open Database"}, "values": {"band_gap_eV": 4.27, "gap_type": "indirect", "valence_top_at": "near k = (0, 0, 0.42)", "conduction_bottom_at": "Γ", "least_direct_gap_eV": 4.31, "least_direct_gap_at": "Γ", "band_gap_with_spin_orbit_eV": 3.96, "least_direct_gap_with_spin_orbit_eV": 4.01}, "ground_state": {"method": "r²SCAN+rVV10", "program": "dft", "energy_above_hull_meV_per_atom": 0, "band_gap_eV": 3.39, "band_gap_with_spin_orbit_eV": 3.1, "magnetic_order": "none"}, "notes_on_the_results": {"notes": ["The remaining notes are on the crystal's structure and ground state.", "An estimate puts this formula's other structure higher. It rests on a stored DFT result in the DFT code's r²SCAN, shifted by a fit to the scale of the DFT code's r²SCAN+rVV10. Only the shift depends on a structure that a learned potential relaxed."], "on_the_method": {"known_error": "In our tests on crystals other than halides to which it gave 4 to 6 eV, HSE06 missed 14 measured band gaps by 0.4 eV on average, nearly always too narrow, and 28 edges of absorption by as much, either way."}}, "run_times": {"this_property": ["HSE06 single point with band energies, 2 runs (16 atoms): 30 s (3×3×3 k-mesh, bands at 2 k-points) and 32 s (24 k-points, bands at 4 k-points) on 16 vCPUs (AMD EPYC).", "HSE06+SOC single point with band energies (16 atoms, 3×3×3 k-mesh, bands at 2 k-points): 3.2 min on 16 vCPUs (AMD EPYC).", "Together these used 67 vCPU-minutes."]}}